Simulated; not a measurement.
{"film": "amorphous Ta₂O₅", "gas": "He", "method": "Plane-wave PAW DFT in VASP 6.6.1, at Γ, in fixed periodic cells with one neutral molecule or atom of the gas. The learned potential PET-MAD-S 1.6, with D3, proposed the sites and paths, and chose the optimiser's steps. Any structure here was then relaxed on r²SCAN+rVV10's own forces, with a cutoff of 400 eV and VASP's standard PAW datasets for most non-metals. Those settings also gave the vibrations, and leave multiple bonds such as N₂'s about 1% too long. Energies are single points at those structures, with more accurate datasets and a cutoff of 600 eV, in r²SCAN+rVV10, rev-vdW-DF2, PBE0-D3(BJ) and r²SCAN. The last lacks long-range dispersion, and any of them may prefer another site or path than the first's. Spin is assumed to be absent. Energies have no zero-point or thermal term, unless they say so.", "cells": "The film is modelled by 6 periodic cells, with no surface, which were chosen from 8 for a low energy and a wide gap. First the learned potential PET-MAD-S 1.6 quenched them from the melt at a median of about 70 K/ps, with springs to keep hot anions from pairing. r²SCAN, in an earlier build of our DFT code, then aged each by keeping whichever of over 100 local disturbances lowered it, and r²SCAN+rVV10 relaxed it to zero stress. This case tried 5 of them, with their atoms relaxed again in VASP.", "check_against_measurements": "This case has no verdict of its own. r²SCAN+rVV10's medians, with zero-point energy, were compared with measurements by marks that were set beforehand. For He, Ne, H₂, O₂, Ar and N₂ in plain, melt-quenched amorphous SiO₂ they're 0.07 eV from silica glass's heats of solution on average, and five bind too strongly. That passes the mark of 0.1 eV, but is 64% of their mean size, so it shows little more than that they're small. SiO₂ of ordinary density that was built by bond switching does the same.", "known_errors": "These are in r²SCAN+rVV10, with percentages of the values' mean size. A case's cells scatter by 0.12 eV (33%) on average, as a standard deviation, so a median of five is itself rough. In cells of 22 films, nearly all of light elements, eight k-points, relaxing at the final settings, or single points in a second code (our DFT code) each moved the value by at most 0.006 eV (under 2%) on average, as did eight copies of the cell with one molecule, in the learned potential. A harder search from another seed found a site more than 0.05 eV lower in 1 of 30 cells, by 0.38 eV (57% of that one).", "film_alone": {"atoms_in_a_cell": {"O": 75, "Ta": 30}, "density_g_per_cm3": 7.72, "median_gap_at_Γ_eV": {"r²SCAN+rVV10": 3.7, "rev-vdW-DF2": 3.28, "PBE0-D3(BJ)": 5.52, "r²SCAN": 3.71}}, "definitions": "A cell's energy of solution is that of moving one molecule or atom from the vacuum to the lowest site found in that cell, and is negative where it binds. The gas has to stay whole, with no new covalent bond, though it may bind to a metal's ion, and H₂O, NH₃, HF and H₂ to any cation. The potential relaxed it from dozens of starts in each cell, and r²SCAN+rVV10 from the lowest few of those. A real film also has rare sites that cells so small lack, which could hold the first of a gas more tightly. The gas's vibrations are harmonic, with the film held. One whose force constant is negative or under 0.05 eV/Å² is listed as soft, and is raised to that wherever it's used. The film's strain energy is that of its atoms as they stand, with the gas taken away, minus the relaxed film's. Two of the film's atoms count as bonded up to 0.33 Å beyond their covalent radii's sum, but not a metal to a metal, Si or Ge, nor two cations that only share an edge. A bond is listed as broken or made only if their distance also changes by more than 0.5 Å.", "cells_with_a_value": 5, "median_energy_of_solution_eV": {"r²SCAN+rVV10": -0.02, "rev-vdW-DF2": -0.01, "PBE0-D3(BJ)": -0.01, "r²SCAN": 0.04}, "methods_with_dispersion_agree": {"on_the_sign": true, "spread_eV": 0.01}, "r²SCAN+rVV10's_median_with_the_gas's_zero-point_energy_eV": 0.01, "by_cell": {"cell 1": {"energy_above_the_free_gas_eV": {"r²SCAN+rVV10": -0.02, "rev-vdW-DF2": -0.01, "PBE0-D3(BJ)": -0.01, "r²SCAN": 0.04}, "r²SCAN+rVV10": {"zero-point_energy_above_the_free_gas's_eV": 0.03, "gas's_wavenumbers_per_cm": [100, 120, 250], "nearest_contacts_Å": "He···O 2.65, He···O 2.68, He···O 2.71, He···O 2.87, He···O 3.08, He···O 3.08", "gas's_Bader_charge": -0.01, "from_its_centre_to_the_untouched_film's_nearest_atom_Å": 2.62, "film's_largest_move_Å": "O 0.03", "film's_strain_energy_eV": 0.0, "film's_bonds_changed": "none", "film's_atoms_within_4_Å_of_that_centre": "O -1.25 -1.93 -1.31; O 1.00 2.49 -0.07; O 0.24 1.20 2.41; O 2.73 -0.75 -0.46; O -2.26 0.56 -2.01; O 1.58 -1.36 2.26; O -1.58 2.55 0.88; O -0.39 -2.73 1.70; O 1.41 -1.70 -2.38; Ta -2.96 -0.90 -1.11; O -2.74 -1.90 0.57; O -2.61 0.52 2.13; O -0.65 2.63 -2.14; O 2.74 1.04 1.85; Ta 3.22 -0.89 1.25; Ta -1.45 -3.29 0.29; Ta -0.71 3.54 -0.41; O 2.25 1.02 -2.73; Ta -1.42 2.05 2.80; Ta 1.64 0.42 3.43; Ta -0.07 -2.80 -2.73; Ta 2.56 2.90 0.76"}}, "cell 2": {"energy_above_the_free_gas_eV": {"r²SCAN+rVV10": 0.04, "rev-vdW-DF2": 0.06, "PBE0-D3(BJ)": 0.04, "r²SCAN": 0.11}, "r²SCAN+rVV10": {"zero-point_energy_above_the_free_gas's_eV": 0.04, "gas's_wavenumbers_per_cm": [100, 210, 310], "nearest_contacts_Å": "He···O 2.46, He···O 2.57, He···O 2.60, He···O 2.64, He···O 2.76, He···O 2.95", "gas's_Bader_charge": -0.02, "from_its_centre_to_the_untouched_film's_nearest_atom_Å": 2.41, "film's_largest_move_Å": "O 0.06", "film's_strain_energy_eV": 0.01, "film's_bonds_changed": "none", "film's_atoms_within_4_Å_of_that_centre": "O -0.17 -2.31 0.84; O -0.06 2.51 -0.57; O -2.24 1.04 -0.81; O 2.38 1.07 0.39; O 0.88 -1.09 -2.38; O 0.79 0.45 2.81; O -2.54 -0.92 1.30; O 2.83 -1.14 -0.65; O -1.77 1.75 2.09; Ta 1.69 2.82 0.00; O 0.98 2.82 1.93; Ta -2.15 -2.73 0.82; Ta 0.98 -2.80 2.17; Ta -1.88 3.03 -1.10; O 2.52 -1.61 2.24; Ta -0.33 1.98 3.16; O 2.57 2.14 -1.81; Ta 3.62 0.56 -1.04; O -3.17 -1.97 -0.89; O -1.74 -1.39 -3.22; Ta -0.02 -0.47 -3.89; Ta 2.49 -2.19 -2.16"}}, "cell 3": {"energy_above_the_free_gas_eV": {"r²SCAN+rVV10": 0.0, "rev-vdW-DF2": 0.02, "PBE0-D3(BJ)": 0.0, "r²SCAN": 0.06}, "r²SCAN+rVV10": {"zero-point_energy_above_the_free_gas's_eV": 0.03, "gas's_wavenumbers_per_cm": [110, 160, 250], "nearest_contacts_Å": "He···O 2.59, He···O 2.74, He···O 2.82, He···O 2.83, He···O 2.87, He···O 3.16", "gas's_Bader_charge": -0.02, "from_its_centre_to_the_untouched_film's_nearest_atom_Å": 2.55, "film's_largest_move_Å": "O 0.06", "film's_strain_energy_eV": 0.01, "film's_bonds_changed": "none", "film's_atoms_within_4_Å_of_that_centre": "O 0.01 0.64 2.51; O -1.02 -1.91 -1.68; O 1.94 -1.90 -0.75; O -1.77 1.58 -1.55; O 0.95 1.86 -1.97; O -2.06 2.15 1.05; Ta -0.52 1.13 -2.90; O 3.13 0.41 -0.48; O -1.08 -3.01 0.75; O 2.45 -0.50 2.14; O 0.53 -0.50 -3.29; Ta 0.71 -2.57 -2.14; Ta -0.99 2.21 2.54; O 0.37 -2.38 2.69; O -3.43 -1.20 -0.08; Ta 3.35 -1.36 0.46; Ta -2.43 -2.70 -0.64; Ta 0.99 -0.85 3.45; Ta 2.85 1.77 -1.62; O 0.35 3.36 1.91; O 2.51 3.07 -0.18"}}, "cell 4": {"energy_above_the_free_gas_eV": {"r²SCAN+rVV10": -0.03, "rev-vdW-DF2": -0.02, "PBE0-D3(BJ)": -0.03, "r²SCAN": 0.02}, "r²SCAN+rVV10": {"zero-point_energy_above_the_free_gas's_eV": 0.02, "gas's_wavenumbers_per_cm": [70, 120, 190], "nearest_contacts_Å": "He···O 2.80, He···O 2.86, He···O 2.86, He···O 2.91, He···O 2.93, He···O 3.04", "gas's_Bader_charge": -0.01, "from_its_centre_to_the_untouched_film's_nearest_atom_Å": 2.79, "film's_largest_move_Å": "O 0.02", "film's_strain_energy_eV": 0.0, "film's_bonds_changed": "none", "film's_atoms_within_4_Å_of_that_centre": "O 0.18 0.29 2.78; O -1.45 1.90 1.57; O 0.36 -1.83 -2.17; O 2.70 0.82 0.72; O -0.97 0.83 -2.64; O -2.10 -1.90 -1.09; Ta -1.39 -0.95 -2.65; O 2.15 -2.13 0.99; O -1.25 3.04 -1.05; Ta 3.46 -0.84 0.27; Ta -1.73 0.82 3.13; O -0.11 -3.68 -0.16; O 2.64 2.20 -1.62; Ta -2.32 3.20 0.53"}}, "cell 5": {"energy_above_the_free_gas_eV": {"r²SCAN+rVV10": -0.06, "rev-vdW-DF2": -0.08, "PBE0-D3(BJ)": -0.07, "r²SCAN": -0.01}, "r²SCAN+rVV10": {"zero-point_energy_above_the_free_gas's_eV": 0.01, "gas's_wavenumbers_per_cm": ["soft", "soft", 80], "nearest_contacts_Å": "He···O 3.16, He···O 3.19, He···O 3.26, He···O 3.28, He···O 3.31, He···O 3.37", "gas's_Bader_charge": -0.01, "from_its_centre_to_the_untouched_film's_nearest_atom_Å": 3.16, "film's_largest_move_Å": "O 0.01", "film's_strain_energy_eV": 0.0, "film's_bonds_changed": "none", "film's_atoms_within_4_Å_of_that_centre": "O -2.00 -2.24 1.01; O 0.17 2.20 2.31; O -3.23 0.43 -0.01; O 1.05 3.11 0.02; O -2.00 -1.01 -2.44; O 2.88 -1.67 0.53; O 2.86 1.13 1.40; O 1.79 0.59 -2.82; O 1.62 -2.55 -1.96; Ta 1.86 2.73 1.71; O -2.21 2.93 -0.70; O -1.44 1.43 -3.15; O 0.69 -3.74 0.53; O -1.20 -3.51 -1.07; Ta -3.64 -1.37 0.22; Ta 2.27 -3.23 -0.29"}}}, "run_times": ["r²SCAN+rVV10 relaxation and vibrations of the free gas, in VASP (1 atoms): 45 s on 16 vCPUs (AMD EPYC).", "single points in r²SCAN+rVV10, then rev-vdW-DF2, then r²SCAN, then PBE0-D3(BJ), in VASP, 16 runs (1 to 106 atoms): 185 to 6,013 s each on 16 vCPUs (AMD EPYC, Intel Xeon).", "r²SCAN+rVV10 relaxation of the film alone, in VASP, 7 runs (105 atoms): 457 to 734 s each on 16 vCPUs (AMD EPYC, Intel Xeon).", "the search for sites and paths with the learned potential PET-MAD-S 1.6, 5 runs (106 atoms): 607 to 2,914 s each on 16 vCPUs (AMD EPYC, Intel Xeon).", "r²SCAN+rVV10 relaxation of the gas at a site, in VASP, 19 runs (106 atoms): 262 to 1,074 s each on 16 vCPUs (AMD EPYC, Intel Xeon).", "r²SCAN+rVV10 search for the saddle at a top, in VASP, 28 runs (106 atoms): 458 to 1,566 s each on 16 vCPUs (AMD EPYC, Intel Xeon).", "r²SCAN+rVV10 relaxations from both sides of the highest top, in VASP, 5 runs (106 atoms): 1,405 to 2,675 s each on 16 vCPUs (AMD EPYC).", "single points in r²SCAN+rVV10, in VASP, 10 runs (105 atoms): 382 to 1,482 s each on 16 vCPUs (AMD EPYC).", "r²SCAN+rVV10 vibrations of the gas in the held film, in VASP, 10 runs (106 atoms): 467 to 982 s each on 16 vCPUs (AMD EPYC, Intel Xeon)."]}